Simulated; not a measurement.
{"formula": "Co5InGa4", "space_group": "P4/mmm", "property": "altermagnetism and spin splitting", "method": {"name": "r²SCAN", "program": "dft", "known_error": "Its classing of a given order agreed with a second analysis for all 137 antiferromagnets in our tests, so it is as sure as the calculated order and structure."}, "notes": ["The remaining notes are on the crystal's structure and ground state.", "r²SCAN puts the magnetic metals Cr, Fe and Co too low in energy beside many of their compounds, so one that has been made can seem unstable, most of all where that element is among its competing phases.", "r²SCAN can give a metal moments that are too large, or that the real one lacks, and can choose the wrong order."], "caution": "The crystal's structure or ground state is in some doubt; see the notes after the results.", "structure": {"cell": {"a": 2.904, "c": 14.683}, "sites": [["Co", "1a", 0, 0, 0], ["Co", "2g", 0, 0, 0.1897], ["Co", "2g", 0, 0, 0.3793], ["In", "1d", 0.5, 0.5, 0.5], ["Ga", "2h", 0.5, 0.5, 0.0958], ["Ga", "2h", 0.5, 0.5, 0.2877]], "relaxed_in": "r²SCAN", "starting_structure": "a calculated one from the Alexandria database"}, "values": {"is_altermagnet": false, "largest_spin_moment_within_a_sphere_μB": 1.02}, "ground_state": {"method": "r²SCAN", "program": "dft", "energy_above_hull_meV_per_atom": 50, "magnetic_order": "antiferromagnetic"}, "notes_on_the_results": {"notes": ["In the calculated order, spins are opposed in all of the Co2–Co3 pairs at 2.78 Å and in all of the Co1–Co2 pairs at 2.79 Å. An element's sites are numbered as they come in the structure. The real crystal's pattern can be another.", "It isn't an altermagnet, since a translation takes one spin's atoms to the other's, which makes the two spins' bands the same at every k-point. None of the orders that were searched is one.", "The remaining notes are on the crystal's structure and ground state.", "In its magnetic order, a distortion strains the crystal by up to 1.7%, which is averaged out in the structure that is given."]}}